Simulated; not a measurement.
{"material": "Ir(001) on NaTaO₃(001) (orthorhombic perovskite structure)", "family": "metal films on oxides and halides", "design": {"metal": "Ir(001)", "substrate": "NaTaO3(001)"}, "interface": "Ir(001) on NaTaO₃(001) (orthorhombic perovskite structure)", "metal_structure": "fcc", "model": "A clean film on a clean face, at 0 K. It is strained to a common cell with at least six of its atoms to a layer, and never to a smaller one or a multiple of that, even where the two lattices match, so it usually meets the face at many different sites. The work of adhesion is the work to part them, or twice the metal's surface energy if that is less. The contact angle follows from it by the Young–Dupré equation.", "method": "r²SCAN+rVV10 with PAW at 450 eV, in the DFT code. The learned potential PET-MAD searched for the face's reconstruction and the film's placing, and DFT relaxed the lowest that it found, with the ceramic's lower half held and the film's outer layers rigid. There is no dipole correction. Each material's crystal and surface energy, and an insulator's band edges, were calculated once beforehand, and aren't among this design's timed runs.", "check_against_measurements": {"summary": "The work of adhesion was compared with published wetting, mostly read at second hand (Harding 1970, Ogino 1973, Li 1992, Gladkikh 2015, and others). Nearly all is of liquid drops, whose works were divided by 0.78, the median ratio of the liquids' measured tensions to the calculated surface energies. On 46 pairs, changes were 0.73 J/m² off, against 0.84 for predicting none, but changes of substrate alone were no better than predicting none, and Fe, Co and Ni on silica came out about 1 J/m² too low. So the least change is supported only for a change of metal. A single contact angle, fitted to all pairs, does better, at 0.60. Pairs that reacted in the laboratory were left out, though some are allowed here, such as Ti on MgO. The angle was not scored, and the height and the barrier are unchecked. Three pairs that were found later, on Y₂O₃ and BaTiO₃, were missed by 0.4 to 0.6 J/m², and leave those figures nearly as they are. Only 16 of the listed crystals were compared, so the rest are unchecked, as are films of Sb, Bi and compounds.", "properties": {"work of adhesion": {"bar": "missed, with an error in a change of 0.73 J/m² where at most 0.45 was allowed, and 73% of signs right where 80% were needed", "least_change_taken_as_resolved": "0.8 J/m²"}}, "failed": {"a work of adhesion's change between two substrates": "an error in a change of 0.68 J/m², against a bar of 0.45 and 0.60 for predicting no change"}}, "warnings": ["A barrier below about 1 eV may be no barrier at all, since r²SCAN's Fermi level stops near its own conduction edge, which lies up to 0.8 eV below HSE06's.", "There is no Hubbard U, and no spin unless the metal is a magnet, so electrons that pass to the oxide's cations are poorly described."], "work_of_adhesion_J_per_m2": 1.61, "work_to_part_J_per_m2": 1.61, "work_to_part_before_sides_relax_J_per_m2": 3.01, "work_to_part_by_PET_MAD_J_per_m2": 0.8, "given_back_as_sides_relax_J_per_m2": {"film": 0.07, "ceramic": 1.34}, "contact_angle_degrees": 123, "metal_surface_energy_J_per_m2": 3.55, "ceramic_surface_energy_mean_of_both_faces_J_per_m2": 1.4, "first_layer_above_highest_ceramic_atom_angstrom": 1.59, "first_layer_to_nearest_ceramic_atom": {"Ir–O": {"least_angstrom": 1.99, "mean_angstrom": 2.47, "film_atoms": 6, "film_atoms_near_the_least": 4, "near_means_within_angstrom": 0.35}, "Ir–Na": {"least_angstrom": 3.0, "mean_angstrom": 3.23, "film_atoms": 6, "film_atoms_near_the_least": 5, "near_means_within_angstrom": 0.35}, "Ir–Ta": {"least_angstrom": 2.78, "mean_angstrom": 3.13, "film_atoms": 6, "film_atoms_near_the_least": 3, "near_means_within_angstrom": 0.35}}, "in_the_top_angstrom_of_a_cell_of_the_bare_face": "4 O and 2 Na", "area_angstrom2": 42.6, "film_principal_strains": [0.015, -0.0481], "angle_as_laid_between_film_shortest_in_plane_bond_and_face_shortest_repeat_degrees": 0.0, "k_mesh": [5, 3, 1], "electron_barrier_with_HSE06_edges_eV": 0.95, "ceramic_HSE06_gap_on_its_mesh_eV": 4.28, "barrier_range_over_the_middle_atoms_eV": 0.46, "barrier_definition": "The bulk's HSE06 conduction edge, lined up on the electrostatic potential at the slab's middle atoms, less the slab's r²SCAN+rVV10 Fermi level. The range is the span of those atoms' line-ups. That span is between single sites of a thin, relaxed slab, and isn't the mean's error. In 173 test designs the innermost atoms alone moved the mean by at most about 0.25 eV.", "bulk_HSE06_and_r2SCAN_edges_seconds_on_16_CPUs": 293, "crystals": ["NaTaO₃ is indexed in Pnma, with a = 5.504 Å, b = 7.742 Å, c = 5.435 Å, as DFT relaxed it. It started from the Crystallography Open Database's entry 2310716, which PET-MAD relaxed first."], "structure_relaxed_by_PET_MAD": {"cell_angstrom": [[5.504, 0.0, 0.0], [0.0, 7.742, 0.0], [0.0, 0.0, 28.593]], "elements": ["O", "O", "O", "Na", "Ta", "Ta", "Na", "O", "O", "O", "O", "O", "O", "Na", "Ta", "Ta", "Na", "O", "O", "O", "O", "O", "O", "Na", "Ta", "Ta", "Na", "O", "O", "O", "O", "O", "O", "Na", "Ta", "Ta", "Na", "O", "O", "O", "Ir", "Ir", "Ir", "Ir", "Ir", "Ir", "Ir", "Ir", "Ir", "Ir", "Ir", "Ir", "Ir", "Ir", "Ir", "Ir", "Ir", "Ir", "Ir", "Ir", "Ir", "Ir", "Ir", "Ir"], "positions_angstrom": [[1.671, 3.806, 5.5], [1.671, 0.068, 5.5], [5.296, 5.808, 6.092], [2.882, 1.936, 6.284], [0.219, 7.708, 6.546], [0.219, 3.908, 6.546], [2.884, 5.808, 6.002], [5.274, 1.937, 6.453], [3.812, 4.049, 7.518], [3.812, 7.566, 7.518], [1.047, 4.083, 8.182], [1.047, 7.533, 8.182], [2.613, 1.936, 8.829], [5.495, 5.808, 9.321], [2.897, 0.017, 9.145], [2.897, 3.856, 9.145], [0.255, 1.936, 9.333], [2.808, 5.807, 9.508], [4.342, 3.581, 10.346], [4.342, 0.29, 10.346], [1.588, 3.61, 10.834], [1.582, 0.265, 10.788], [0.108, 5.792, 11.663], [2.942, 1.935, 11.882], [0.102, 0.008, 11.941], [0.091, 3.84, 12.003], [2.712, 5.718, 11.841], [5.324, 1.926, 12.318], [3.938, 4.184, 13.177], [3.839, 7.38, 12.978], [1.203, 3.982, 13.609], [1.176, 7.626, 13.532], [2.821, 1.942, 14.336], [0.095, 5.824, 14.531], [2.9, 7.761, 14.595], [2.842, 3.864, 14.782], [0.255, 1.919, 14.655], [2.489, 5.83, 15.114], [4.602, 4.068, 15.722], [4.638, 0.024, 15.373], [2.028, 5.408, 17.172], [2.004, 2.802, 17.294], [2.009, 8.018, 17.328], [4.802, 5.39, 17.385], [4.756, 2.798, 17.356], [4.761, 7.971, 17.351], [3.377, 6.688, 19.228], [3.374, 4.113, 19.253], [3.385, 1.53, 19.239], [0.621, 6.693, 19.219], [0.705, 4.124, 19.215], [0.581, 1.533, 19.24], [2.01, 5.4, 21.176], [2.01, 2.819, 21.176], [2.01, 7.98, 21.176], [4.762, 5.4, 21.176], [4.762, 2.819, 21.176], [4.762, 7.98, 21.176], [3.386, 6.69, 23.093], [3.386, 4.109, 23.093], [3.386, 1.528, 23.093], [0.634, 6.69, 23.093], [0.634, 4.109, 23.093], [0.634, 1.528, 23.093]]}, "structure_relaxed_by_DFT": {"cell_angstrom": [[5.504, 0.0, 0.0], [0.0, 7.742, 0.0], [0.0, 0.0, 28.593]], "elements": ["O", "O", "O", "Na", "Ta", "Ta", "Na", "O", "O", "O", "O", "O", "O", "Na", "Ta", "Ta", "Na", "O", "O", "O", "O", "O", "O", "Na", "Ta", "Ta", "Na", "O", "O", "O", "O", "O", "O", "Na", "Ta", "Ta", "Na", "O", "O", "O", "Ir", "Ir", "Ir", "Ir", "Ir", "Ir", "Ir", "Ir", "Ir", "Ir", "Ir", "Ir", "Ir", "Ir", "Ir", "Ir", "Ir", "Ir", "Ir", "Ir", "Ir", "Ir", "Ir", "Ir"], "positions_angstrom": [[1.671, 3.806, 5.5], [1.671, 0.068, 5.5], [5.296, 5.808, 6.092], [2.882, 1.936, 6.284], [0.219, 7.708, 6.546], [0.219, 3.908, 6.546], [2.884, 5.808, 6.002], [5.274, 1.937, 6.453], [3.812, 4.049, 7.518], [3.812, 7.566, 7.518], [1.047, 4.083, 8.182], [1.047, 7.533, 8.182], [2.613, 1.936, 8.829], [5.495, 5.808, 9.321], [2.897, 0.017, 9.145], [2.897, 3.856, 9.145], [0.255, 1.936, 9.333], [2.808, 5.807, 9.508], [4.342, 3.581, 10.346], [4.342, 0.29, 10.346], [1.601, 3.595, 10.81], [1.578, 0.256, 10.76], [0.139, 5.779, 11.644], [2.95, 1.906, 11.877], [0.1, -0.004, 11.947], [0.103, 3.832, 11.981], [2.711, 5.736, 11.863], [5.347, 1.92, 12.294], [3.963, 4.159, 13.135], [3.889, 7.357, 12.984], [1.228, 3.972, 13.58], [1.237, 7.627, 13.493], [2.88, 1.928, 14.274], [0.134, 5.839, 14.455], [2.915, 7.756, 14.636], [2.866, 3.838, 14.734], [0.274, 1.918, 14.603], [2.489, 5.8, 15.062], [4.616, 4.203, 15.655], [4.703, 0.013, 15.291], [2.002, 5.539, 17.168], [2.0, 2.936, 17.219], [2.006, 8.128, 17.252], [4.782, 5.512, 17.318], [4.747, 2.895, 17.243], [4.763, 8.085, 17.253], [3.383, 6.804, 19.135], [3.369, 4.222, 19.159], [3.382, 1.647, 19.128], [0.639, 6.805, 19.122], [0.686, 4.228, 19.133], [0.587, 1.648, 19.134], [2.004, 5.514, 21.097], [2.004, 2.934, 21.097], [2.004, 8.095, 21.097], [4.756, 5.514, 21.097], [4.756, 2.934, 21.097], [4.756, 8.095, 21.097], [3.38, 6.805, 23.014], [3.38, 4.224, 23.014], [3.38, 1.643, 23.014], [0.628, 6.805, 23.014], [0.628, 4.224, 23.014], [0.628, 1.643, 23.014]]}, "run_times": ["search of a film's placings with PET-MAD (64 atoms): 63 s on 16 vCPUs (Intel Xeon).", "r²SCAN+rVV10 relaxation of a slab, 5 runs (24 to 64 atoms): 36 to 286 s each on 16 vCPUs (AMD EPYC, Intel Xeon).", "r²SCAN+rVV10 levels of a slab (64 atoms): 34 s on 16 vCPUs (AMD EPYC)."]}